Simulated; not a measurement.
{"formula": "La2Ni4Ga3Sn", "space_group": "P-4m2", "property": "Bader charges", "method": {"name": "r²SCAN, with Bader's analysis of the density", "program": "our DFT code", "known_error": "In our tests on over 100 crystals, our DFT code's and VASP's mean charges of an element differed by 0.01 e in the median, and by about 0.3 e at most, in perchlorates, where our DFT code's match a calculation with all the electrons."}, "notes": ["Sites are numbered by element in the order of the structure's list, and are given only where an element's atoms differ by 0.05 e or more.", "A Bader charge is not an oxidation state: in a salt it's usually smaller, and in an alloy it also counts how the atoms share the space.", "Our own script averages the atoms' charges, and gives any maximum of the density on a bond between two like atoms of a non-metal or metalloid to those atoms.", "Electrons between the atoms, as in an electride, count as an atom's unless the density has a maximum there.", "The values leave out spin–orbit coupling."], "values": {"mean_charges_e": {"La": 1.53, "Ni": -0.62, "Ga": -0.15, "Sn": -0.12}, "charges_of_unlike_sites_e": {"Ni1": -0.53, "Ni2": -0.53, "Ni3": -0.72, "Ga1": -0.09, "Ga2": -0.18}, "mean_basin_volumes_Å3": {"La": 21.4, "Ni": 16.4, "Ga": 17.0, "Sn": 21.5}}, "structure": {"cell": {"a": 4.298, "c": 9.777}, "sites": [["La", "2g", 0, 0.5, 0.2376], ["Ni", "1a", 0, 0, 0], ["Ni", "1b", 0.5, 0.5, 0], ["Ni", "2g", 0, 0.5, 0.6395], ["Ga", "1c", 0.5, 0.5, 0.5], ["Ga", "2g", 0, 0.5, 0.886], ["Sn", "1d", 0, 0, 0.5]], "relaxed_in": "r²SCAN", "starting_structure": "a calculated one from the Alexandria database"}, "ground_state": {"method": "r²SCAN", "program": "our DFT code", "energy_above_hull_meV_per_atom": 24, "magnetic_order": "none"}, "run_times": {"this_property": ["Our DFT code, r²SCAN single point with Bader charges (10 atoms, 486 k-points): 69 s on 4 vCPUs (AMD EPYC)."]}}